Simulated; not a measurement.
{"formula": "La2Zn3In5", "space_group": "Ibam", "property": "electric field gradients and quadrupole couplings", "method": {"name": "r²SCAN", "program": "dft", "known_error": "In our tests on 74 crystals, 83 quadrupole couplings of various elements lay typically 10% from the measured ones, and within 25% four times in five, though small ones can be far off."}, "notes": ["The gradients are for atoms at rest. Vzz is the tensor's principal value of largest size. A coupling is the size of eQVzz/h, for the isotope's tabulated quadrupole moment Q (Stone, IAEA, INDC(NDS)-0833, 2021). A site's number counts its element's sites in the structure's order.", "Spin–orbit coupling is left out, which can move the gradients at and beside In. In our tests it moved some heavy elements' by next to nothing, and Bi's in Bi₂Se₃ by over half."], "caution": "Some of these results are doubtful; see the notes after them.", "values": {"sites": {"La": {"Vzz_1e21_V_per_m2": 4.91, "asymmetry": 0.08, "isotope": "139La", "quadrupole_coupling_size_MHz": 24.4, "highest_NQR_line_MHz": 5.24}, "Zn1": {"Vzz_1e21_V_per_m2": -3.58, "asymmetry": 0.26, "isotope": "67Zn", "quadrupole_coupling_size_MHz": 10.6, "highest_NQR_line_MHz": 3.13}, "Zn2": {"Vzz_1e21_V_per_m2": -0.69, "asymmetry": 0.09, "isotope": "67Zn", "quadrupole_coupling_size_MHz": 2.05, "highest_NQR_line_MHz": 0.614}, "In1": {"Vzz_1e21_V_per_m2": -11.0, "asymmetry": 0.06, "Vzz_axis": "along a", "isotope": "115In", "quadrupole_coupling_size_MHz": 205, "highest_NQR_line_MHz": 34.2}, "In2": {"Vzz_1e21_V_per_m2": -10.7, "asymmetry": 0.09, "Vzz_axis": "at 51° to its shortest bond (to Zn)", "isotope": "115In", "quadrupole_coupling_size_MHz": 199, "highest_NQR_line_MHz": 33.1}, "In3": {"Vzz_1e21_V_per_m2": -4.83, "asymmetry": 0.82, "Vzz_axis": "at 27° to its shortest bond (to Zn)", "isotope": "115In", "quadrupole_coupling_size_MHz": 90.2, "highest_NQR_line_MHz": 14.2}}}, "structure": {"cell": {"a": 11.508, "b": 12.88, "c": 6.426}, "sites": [["La", "8j", 0.2497, 0.3727, 0], ["Zn", "4a", 0, 0, 0.25], ["Zn", "8j", 0.1364, 0.6241, 0], ["In", "4b", 0.5, 0, 0.25], ["In", "8g", 0, 0.254, 0.25], ["In", "8j", 0.1409, 0.1144, 0]], "relaxed_in": "r²SCAN", "starting_structure": "a calculated one from the Alexandria database"}, "ground_state": {"method": "r²SCAN", "program": "dft", "energy_above_hull_meV_per_atom": 27, "magnetic_order": "none"}, "notes_on_the_results": {"notes": ["By Löwdin's projections, In1's p orbital along the axis of Vzz holds 1.04 electrons, and the two across it 0.79 each on average; In2's p orbital along the axis of Vzz holds 0.94 electrons, and the two across it 0.74 each on average; In3's p orbital along the axis of Vzz holds 1.04 electrons, and the two across it 0.85 each on average. These counts move charge from anions to cations, so they compare only between sites with like neighbours, and to about 0.03 electron. In our tests such counts followed large changes of a gradient, but not always those of about 10%.", "At La, Zn1 and Zn2, a coarser mesh of k-points may change the gradient by up to a quarter, or by 0.04 × 10²¹ V/m² where it is small.", "Where the asymmetry is near 1, Vzz's sign and axis say little."]}, "run_times": {"this_property": ["r²SCAN single point with electric field gradients, 2 runs (20 atoms): 26 s (432 k-points) and 41 s (256 k-points) on 16 vCPUs.", "r²SCAN single point (20 atoms, 256 k-points): 50 s on 16 vCPUs (Intel Xeon).", "Together these used 31 vCPU-minutes."]}}